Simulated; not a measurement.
{"step": "NHNH* → NHN* + H*", "face": "Mo(321)", "about": "Part of a network of reactions for the thermal atomic layer deposition of Mo on itself. The slab was cut from the crystal at rev-vdW-DF2's lattice (a = 3.149 Å), and is 8.2 Å thick, with its lowest 45% of atoms held. It has narrow (110) terraces, between close-packed steps. In rev-vdW-DF2's tests of this slab with Cl, CO and an adatom, a finer k-mesh than the energies' moved an energy of adsorption by up to 0.02 eV (0.9%), a wider cell (where the site was the same) by 0.010 eV (0.5%), and more held layers by 0.007 eV (0.4%), where the percentages are of those energies' mean size.", "method": "Plane-wave PAW DFT in our DFT code. rev-vdW-DF2 made the structures and vibrations, from starts that learned potentials proposed, and r²SCAN+rVV10, optB88-vdW and RPBE are single points on those structures. optB88-vdW is close kin to rev-vdW-DF2, so their agreement shows little, and RPBE has no dispersion, so it binds large fragments too weakly. A star marks what is adsorbed. Each fragment is alone in its cell on a clean face, where a film that grows is crowded and rough. Energies are electronic, with no zero-point energy unless they say so. The slab is Mo66, with its lowest 30 atoms held, in a cell of 1.11 nm² by 25 Å, with a dipole correction. Its k-mesh is 2×2 shifted for structures and 3×3 for energies, which are extrapolated from a Gaussian smearing of 0.2 eV. Each energy had a search for lower electronic states. rev-vdW-DF2's also tested for a magnet, and the other methods have spin only where it found one. Wavenumbers are with the slab held still, so by the reduced mass the stretch of a bond to one of its atoms is too low, by up to about half where that atom is much the lighter. Reactants and products are each at their lowest found, and apart, from runs that aren't among those timed here. Free molecules and solids were relaxed in rev-vdW-DF2 too, in cells and meshes of their own, and each method has one cutoff for them and the slab. Atoms count as bonded within 1.22 times the sum of their covalent radii plus 0.1 Å, and hollows of different stacking aren't told apart.", "search": "The learned potential PET-MAD began 18 scans and 40 guesses with the bonds half made, and refined the lowest, which it also tried at 24 other places. Another learned potential climbed from 32 copies of the lowest tops. DFT tried 4 of the lowest paths, and a lower one may exist. Moves between sites and conformers are taken to be faster than the step. One calculator jumped between all these structures, which is the likely cause of any warning on its trajectory's energy.", "known_errors": ["Against 15 barriers of small molecules on Ru, Rh, Ir and NiAl, derived from measurements (three are those of functionals that match molecular beams, one of them RPBE), the mean absolute error was 0.41 eV (46% of the mean size) in rev-vdW-DF2, 0.50 (55%) in r²SCAN+rVV10, 0.35 (39%) in optB88-vdW and 0.16 (18%) in RPBE. On average rev-vdW-DF2 put the 7 from the gas 0.56 eV (77%) too low, the 5 splittings on the surface 0.29 eV (31%) too low and the 3 recombinations 0.28 eV (22%) too high. In rev-vdW-DF2, 29 differences between them of over 0.2 eV (0.87 on average) were 58% off, and 86% had the right sign. So rev-vdW-DF2 missed our pass mark (0.2 eV and 25%, with differences under 50% off and 85% right in sign). RPBE met it. Trends between faces are barely tested. No measured case had a halogen, a precursor or a large ligand, or was on Mo or a silicide.", "A random 162 steps were searched again on PET-MAD alone, about three times as hard and from another seed. In rev-vdW-DF2 its top was over 0.1 eV lower (about 14% of a typical barrier) in 24, and that much higher in 11. Only 10 of the lower ones were converged saddles that lead to the products, and those were at most 0.5 eV lower.", "As a test of the program alone, VASP made r²SCAN+rVV10 single points on the same structures for 1099 steps of smaller fragments without spin. Its barriers differed from our DFT code's by a mean 0.004 eV (0.6% of their mean size), and by at most 0.03."], "outcome": "The top is a saddle that was converged on DFT's forces, with a negative curvature along its mode. DFT relaxations from its two sides gave the structures before and after it. Those could stop at 0.05 eV/Å, so either may be a shelf and no true minimum.", "top_above_the_reactants_eV": {"rev-vdW-DF2": 1.04, "r²SCAN+rVV10": 1.13, "optB88-vdW": 1.1, "RPBE": 1.16, "range": "0.12 eV, 11% of their mean size (0.09 eV without RPBE)"}, "top_above_the_free_molecule_eV": {"rev-vdW-DF2": -2.55, "r²SCAN+rVV10": -2.74, "optB88-vdW": -2.44, "RPBE": -1.52, "range": "1.22 eV, 53% of their mean size (0.30 eV without RPBE)", "signs": "agree"}, "reaction_energy_eV": {"rev-vdW-DF2": -0.46, "r²SCAN+rVV10": -0.48, "optB88-vdW": -0.46, "RPBE": -0.38, "range": "0.10 eV, 22% of their mean size (0.02 eV without RPBE)", "signs": "agree"}, "rates": {"about": "By transition-state theory, at kT/h over the highest in free energy of the top and the two sides, with no tunnelling, diffusion or count of equivalent paths. Where two fragments meet, a constant is per site, and is to be multiplied by both coverages. The adsorbate's atoms vibrate harmonically on a rigid slab, with imaginary modes and those under 50 cm⁻¹ raised to that, which understates the entropy of what is loosely bound.", "°C": [200, 300, 400], "forward": {"rev-vdW-DF2_zero_point_change_to_the_top_eV": -0.19, "rev-vdW-DF2_prefactor_over_the_top_at_300_°C_per_s": "9.9e+12", "log10_rate_constant_per_s": {"rev-vdW-DF2": [3.9, 5.5, 6.7], "r²SCAN+rVV10": [2.8, 4.7, 6.0], "optB88-vdW": [3.2, 5.0, 6.2], "RPBE": [2.6, 4.4, 5.8], "range": [1.3, 1.1, 0.9], "range_without_RPBE": [1.1, 0.8, 0.7]}}, "backward": {"rev-vdW-DF2_zero_point_change_to_the_top_eV": -0.03, "rev-vdW-DF2_prefactor_over_the_top_at_300_°C_per_s": "8.7e+12", "log10_rate_constant_per_s": {"rev-vdW-DF2": [-2.7, 0.1, 2.0], "r²SCAN+rVV10": [-3.9, -0.9, 1.2], "optB88-vdW": [-3.4, -0.5, 1.6], "RPBE": [-3.1, -0.3, 1.7], "range": [1.2, 1.0, 0.8], "range_without_RPBE": [1.2, 1.0, 0.8]}}, "from_the_gas": {"about": "Of an ideal gas that is trapped at every collision, and then either leaves or takes this step, on 15 sites a nm².", "collisions_per_site_and_s_at_10_Pa": [15000.0, 13000.0, 12000.0], "log10_chance_per_collision": {"rev-vdW-DF2": [0.0, 0.0, 0.0], "r²SCAN+rVV10": [0.0, 0.0, 0.0], "optB88-vdW": [0.0, 0.0, 0.0], "RPBE": [0.0, 0.0, 0.0], "range": [0.0, 0.0, 0.0], "range_without_RPBE": [0.0, 0.0, 0.0]}}}, "in_rev-vdW-DF2": {"apart": {"NHNH*": "N to 3 Mo; N to 2 Mo", "H*": "H to 2 Mo", "NHN*": "N to 3 Mo (×2)"}, "along_the_path": {"before": {"eV_against_the_top_on_the_structures_mesh": -0.36, "parting_N1–H2_Å": 1.05, "bonded": "N to 3 Mo; N to 2 Mo"}, "top": {"eV_against_the_top_on_the_structures_mesh": 0.0, "parting_N1–H2_Å": 1.31, "bonded": "N to 3 Mo; H to 1 Mo; N to 2 Mo"}, "after": {"eV_against_the_top_on_the_structures_mesh": -1.41, "parting_N1–H2_Å": 2.82, "bonded": "N to 3 Mo (×2); H to 3 Mo"}}, "at_the_top": {"bonds_to_the_slab_Å": {"N1–Mo(s)": [2.13, 2.17, 2.37], "H2–Mo(s)": [1.87], "N3–Mo(s)": [2.17, 2.27]}, "own_bonds_Å": {"N1–H2": 1.31, "N1–N3": 1.5, "N3–H4": 1.03}, "bader_charge_e": -1.28, "bader_charges_e": {"N1": -0.82, "H2": 0.02, "N3": -0.84, "H4": 0.36}, "work_function_eV": {"clean": 4.45, "with_it": 4.24}, "d_band_centre_of_the_bonded_atoms_when_clean_eV": -0.19, "largest_move_of_a_slab_atom_Å": 0.15, "wavenumbers_cm-1": "1121i 240 278 401 424 467 578 610 672 1209 1596 3262", "structure_Å": "N1 0.00 0.00 0.35; H2 0.93 -0.91 0.31; N3 -0.91 -0.96 1.05; H4 -0.82 -0.80 2.07; Mo(s) -0.80 -0.42 -1.58; Mo(s) 0.10 1.95 -0.61; Mo(s) 2.12 0.11 -0.71; Mo(s) -0.74 -2.98 0.03; Mo(s) -2.83 -1.16 0.06"}}, "notes": ["No barrier was sought between the gas and its adsorbed state."], "run_times": ["a search for a fragment's poses with the learned potential PET-MAD (70 atoms): 118 s on 16 vCPUs (AMD EPYC).", "a search for a step's saddles with the learned potential PET-MAD (70 atoms): 836 s on 16 vCPUs (AMD EPYC).", "rev-vdW-DF2 search for a saddle and its ends in our DFT code, with the learned potential PET-MAD choosing the steps, 2 runs (70 atoms): 355 to 819 s each on 16 vCPUs (AMD EPYC).", "rev-vdW-DF2 relaxation of a slab in our DFT code (66 atoms): 29 s on 16 vCPUs (AMD EPYC).", "rev-vdW-DF2 single point on a slab in our DFT code, with a search for lower electronic states, 3 runs (66 to 70 atoms): 16 to 458 s each on 16 vCPUs (AMD EPYC).", "r²SCAN+rVV10 single point on a slab in our DFT code, with a search for lower electronic states, 2 runs (66 to 70 atoms): 117 to 195 s each on 16 vCPUs (AMD EPYC).", "optB88-vdW single point on a slab in our DFT code, with a search for lower electronic states, 2 runs (66 to 70 atoms): 36 to 88 s each on 16 vCPUs (AMD EPYC).", "RPBE single point on a slab in our DFT code, with a search for lower electronic states, 2 runs (66 to 70 atoms): 34 to 57 s each on 16 vCPUs (AMD EPYC).", "searches for saddles and their ends with a learned potential, and not DFT (70 atoms): 17 s on one shared H100.", "rev-vdW-DF2 force constants of an adsorbate by finite differences in our DFT code (70 atoms): 463 s on 16 vCPUs (AMD EPYC)."]}